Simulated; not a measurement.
{"formula": "CdZn2Te3", "space_group": "Cc", "property": "point defect", "of": {"defect": "interstitial Te"}, "method": {"name": "r²SCAN+rVV10 supercell at one k-point, searched from several starting structures in PBEsol, corrected for its size, and set against HSE06's band edges", "program": "VASP 6.6.1, with our DFT code for the band edges and the permittivity, and pydefect 0.10.1 for the correction"}, "notes": ["Charges from +2 to −2 were calculated, in a supercell of 48 atoms whose images lie 11.6 Å apart. There, at one mean-value k-point, away from Γ, VASP relaxed 16 defect structures with PBEsol, and then, with r²SCAN+rVV10, the best at each charge that the defect held. A relaxation stops, often at its first step in the second functional, once it is predicted to gain under 4 meV more in the first or 8 meV in the second, and that gain is counted. One that runs out of steps may have up to 50 meV left. The size correction (after Kumagai and Oba) uses a static permittivity of 10.4 to 10.5 by axis.", "The remaining notes are on the crystal's structure and ground state.", "The gap in r²SCAN+rVV10 is typically 20 to 30% too narrow, by our tests.", "With spin–orbit coupling a gap in r²SCAN+rVV10 is usually too narrow, so it needn't be nearer the real one than the gap without."], "caution": "Some of these results are doubtful; see the notes after them.", "structure": {"cell": {"a": 7.614, "b": 13.23, "c": 7.596, "beta": 109.18}, "sites": [["Cd", "4a", 0, 0.086, 0], ["Zn", "4a", 0.0006, 0.4169, 0.0019], ["Zn", "4a", 0.0008, 0.2542, 0.5026], ["Te", "4a", 0.1092, 0.4183, 0.3699], ["Te", "4a", 0.133, 0.2598, 0.8716], ["Te", "4a", 0.1357, 0.0927, 0.3904]], "relaxed_in": "r²SCAN+rVV10", "starting_structure": "a calculated one from the Alexandria database"}, "values": {"host_band_gap_eV": 2.01, "stable_charges": [1, 0, -2], "transition_levels": [{"charges": "+1/0", "above_valence_band_eV": 0.36, "below_conduction_band_eV": 1.65}, {"charges": "0/-2", "above_valence_band_eV": 1.98, "below_conduction_band_eV": 0.03}], "formation_energy_with_fermi_level_at_valence_band_top_eV": {"+2": 2.26, "+1": 2.07, "0": 2.43, "-2": 6.4}, "formation_energy_with_fermi_level_in_mid_gap_eV": 2.43, "growth_for_these_energies": {"favours_the_defect": "most", "chemical_potentials_from_elements_at_0_K_eV": {"Te": 0.0}, "in_equilibrium_with": ["the phases into which the crystal would decompose, in its place", "elemental Te"]}, "opposite_growth": {"chemical_potentials_from_elements_at_0_K_eV": {"Te": -1.03}, "in_equilibrium_with": ["the phases into which the crystal would decompose, in its place", "elemental Cd", "solid CdTe from the Materials Project"], "adds_to_formation_energy_eV": 1.03}, "unpaired_electrons": {"+1": 1, "0": 0, "-2": 0}, "capture_of_a_carrier": {"charge_before": 1, "captures": "electron", "zero_phonon_line_eV": 1.65, "relaxation_energy_eV": 0.2, "mean_phonon_energy_meV": 18, "huang_rhys_factor": 11.1, "classical_barrier_to_nonradiative_capture_eV": 2.7, "emission_peak_if_radiative_eV": 1.45, "emission_width_at_300_K_eV": 0.24}}, "ground_state": {"method": "r²SCAN+rVV10", "program": "our DFT code", "energy_above_hull_meV_per_atom": 5, "magnetic_order": "none"}, "notes_on_the_results": {"notes": ["Aligned by the mean electrostatic potential, HSE06's valence-band top lies 0.25 eV below r²SCAN+rVV10's, and its conduction-band bottom 0.21 eV above r²SCAN+rVV10's, whose gap is 1.56 eV with the supercell's settings. These values leave out spin–orbit coupling, which narrows the ground state's gap by 0.27 eV. Unless it is said below, a deep level stays put while those edges move, so its depth changes by that edge's shift.", "The level (0/−2) takes more than one electron at once (negative U), and there the charge −1 lies 0.22 eV higher with its hole self-trapped (and its self-interaction taken out).", "At a charge of −2, it has 2 Zn at 2.55 Å and 1 Cd at 2.74 Å, and 3 Te atoms have moved 0.8 to 0.9 Å away from it. At a charge of 0, it has 2 Zn at 2.64 to 2.82 Å, 1 Te at 2.71 Å and 1 Cd at 2.77 Å, and one Te atom has moved 1.5 Å away from it. At a charge of +1, with one unpaired electron and 56% of the atoms' spin on two Te, it has 2 Zn at 2.59 to 3.03 Å and 2 Te at 2.69 to 3.10 Å, and one Te atom has moved 1.2 Å away from it.", "At a charge of +2 it or the atoms near it can rearrange, but the best such structure that was found misses being stable by 0.19 eV where it comes nearest: it has 2 Zn at 2.70 to 2.90 Å, 3 Te at 2.71 to 3.18 Å and 1 Cd at 3.26 Å, and one Te atom has moved 0.8 Å away from it.", "These energies put the crystal 5 meV per atom above its competing phases of other formulas, which is within the functional's error, so it is taken as level with them, which narrows the chemical potentials' range or fixes them.", "At a charge of +1 the defect can capture an electron from the conduction-band bottom, which frees 1.65 eV. The atoms then move, by 3.8 amu^½ Å in mass-weighted distance, and give 0.20 eV to phonons, so the emission peaks at 1.45 eV. Of that relaxation, 0.06 eV is the correction for the cell's size, mostly for the ions' polarisation beyond it. The motion and its forces are only those within the cell. By the forces that set off that motion, the phonons' mean energy is 18 meV, and so the Huang–Rhys factor is 11. That makes the band 0.14 eV wide at half its height in the cold, and 0.24 eV at 300 K. The two states' parabolas cross 2.7 eV up, which is the classical barrier to capture without light. Any error in HSE06's gap passes into these energies. Stiff modes rule the phonons' mean energy, so the Huang–Rhys factor is a lower bound. In our tests in GaN, this method's emission peaks were 0.15 to 0.9 eV too low.", "That near the conduction-band bottom, and at so high a charge, (0/−2) may not lie in the gap at all, given the error of the correction for the cell's size.", "With the Fermi level at the valence-band top, the formation energy is 4.64 eV at a charge of −1. By these runs that charge is never stable.", "The level (0/−2) lies inside r²SCAN's own conduction band, and would leave the gap if it moved with that edge to HSE06's. Each charge's spin was chosen at a k-point that splits degenerate levels, and in PBEsol unless another came close there, so a higher one may be the true one. Only its likeliest places were calculated, so a lower one may have been missed. Only the nearest neighbours are listed, so longer bonds may be left out."], "on_the_method": {"known_error": "This sort of defect wasn't checked systematically, but donors' levels deeper than 0.1 eV were 0.4 eV from measured ones on average, and anion vacancies' 0.6 eV; formation energies were 0.5 eV off for Schottky and Frenkel pairs, nearly all in halides, and a like calculation of neutral oxygen vacancies was 0.8 eV off."}}, "run_times": {"this_property": ["Our DFT code, r²SCAN single point, 2 runs (12 atoms): 14 s (3×3×3 k-mesh) and 1.9 min (5×5×5 k-mesh) on 4 vCPUs.", "Our DFT code, r²SCAN single point with band energies (12 atoms, 3×3×3 k-mesh, bands at 72 k-points): 14 s on 16 vCPUs (AMD EPYC).", "Our DFT code, r²SCAN single point with band energies (12 atoms, 3×3×3 k-mesh, bands at 5 k-points): 17 s on 4 vCPUs (Intel Xeon Platinum 8488C).", "Our DFT code, HSE06 single point (12 atoms, 3×3×3 k-mesh): 80 s on 16 vCPUs (Intel Xeon).", "Our DFT code, r²SCAN single point with band energies (12 atoms, 4×4×4 k-mesh, bands at 4 k-points): 27 s on 4 vCPUs (Intel Xeon Platinum 8488C).", "Our DFT code, r²SCAN DFPT Γ-point phonons, permittivity and Born charges with their ground state (12 atoms, 36 k-points, 135-point k-mesh for the density and further k-points of its own for the field's response): 2.5 min on 16 vCPUs (AMD EPYC).", "pydefect, finite-size charge corrections, 23 runs: 2 to 3 s each on 4 vCPUs (AMD EPYC), summing to 50 s.", "Its runs, timed or not, include those on the perfect crystal, and any on an element, but not those behind its hull of competing phases."]}}